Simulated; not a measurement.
{"material": "amorphous SiO₂/largely crystalline HfO₂ with an oxide layer of 50% La and 50% Li", "family": "dipole layers between amorphous silica and largely crystalline hafnia", "design": {"dopant": "La", "codopant": "Li", "share": 50}, "added_cations_1e14_per_cm2": {"La": 3.63, "Li": 3.63}, "method": "Learned potentials made this structure. NEP89 quenched the two films, and PET-MAD relaxed them, and then, with every mass set to 25 u, melted the middle of the stack at 5000 K, held it at 3200 K for 4.5 ps, cooled it to 1400 K in 9 ps and then to 100 K, and relaxed it. r²SCAN at 500 eV (PAW, Γ point, dipole correction) then relaxed it for up to 12 steps, towards 0.12 eV/Å. Atoms tagged 0 stayed where the potentials put them, and those tagged 2 moved as one body. The undoped stacks' and crystalline oxides' values were calculated beforehand in the DFT code, with the same PAW files. A threshold shift is the vacuum step of a blank, which is the same stack with a layer of HfO₂, less this stack's.", "check_against_measurements": "This method missed its check: for six elements, differences between mean shifts were 0.32 V off, where 0.25 was allowed and predicting no change gives 0.44. That supports a large change's direction, and not its size. The other quantities are unchecked. No measured shift was compared for Li.", "limits": "There is no silicon channel, gate metal or fixed charge, and the layer was put at the interface by hand. The potentials have no explicit long-range electrostatics. PET-MAD's energies favour large dipoles more than r²SCAN's do, so it probably exaggerates differences between layers. The slab's free faces can set its gap. The melt's height is fixed by an assumed volume for each oxide, which the added thickness mostly repeats.", "note": "This is one small glass. Its step scatters from glass to glass by 0.6 to 1.2 V, depending on the layer, so only the mean of many is a prediction. A state's shares are as the DFT code divides it among the atoms, and another division would give other shares.", "zero_of_the_shifts": "The blank only adds HfO₂ to HfO₂, which should shift nothing, yet its vacuum step lies 0.26 ± 0.05 V from that of the stack with no layer, for an unknown cause. So the zero of these shifts is unsure by about that much, and those from the blank were mostly more negative than the measured ones.", "threshold_shift_of_all_cells_V": {"mean": -0.989, "standard_error": 0.079, "cells": 128, "mean_from_the_stack_with_no_layer": -0.724}, "r2SCAN": {"vacuum_step_hafnia_less_silica_eV": 0.461, "slab_gap_eV": 3.807, "highest_filled_state_shares": {"O": 0.95, "Si": 0.0, "Hf": 0.05, "La": 0.0, "Li": 0.0}, "lowest_empty_state_shares": {"O": 0.68, "Si": 0.25, "Hf": 0.01, "La": 0.02, "Li": 0.04}, "threshold_shift_V": -1.857, "largest_force_left_eV_per_angstrom": 0.085, "dopants": {"La": {"effective_coordination_number": 4.97, "oxygen_bond_angstrom": 2.403, "share_of_its_oxygens_on_Si": 0.45, "share_of_its_oxygens_on_Hf": 0.73}, "Li": {"effective_coordination_number": 2.56, "oxygen_bond_angstrom": 1.963, "share_of_its_oxygens_on_Si": 0.64, "share_of_its_oxygens_on_Hf": 0.55}}, "Si_O_Si_bridges": 39, "oxygens_on_one_Si": 18, "O_O_bonds": 0}, "structure_from_the_learned_potentials": {"cell_angstrom": [10.5, 10.5, 29.0], "elements": "O O Si O Si O O O O O Si Si O O O O O O O Si O O Si O O O O O Si O O O O Si O Si O Si O O Si O O O Si O O O Si O Si Si Si Si Si O O O O O O O O O Si Si Si Si O Si O Si O O O Hf O O O O O O O Hf Hf O O O O O Hf Hf O O O O O O Hf Hf O O Hf O Hf O O Hf Hf O Hf Hf O O Hf O Hf O O Hf O O O O O O Hf O Hf O O Hf O O O Hf O Hf Hf O O Hf Hf O La O La Li La O O O Li Li O Li O La O O", "tags": "1110110010000111110001001100101010111010100110110100000000110000011111112122121211122221112122111121111112211221122212222121222211221112112221121111111111111111", "positions_angstrom": [[0.768, 6.056, 12.278], [10.273, 4.632, 9.861], [1.276, 0.706, 9.562], [2.556, 7.418, 8.95], [4.485, 1.85, 13.032], [8.83, 10.486, 17.604], [2.048, 0.667, 8.123], [3.734, 3.728, 6.189], [1.267, 9.637, 10.009], [0.396, 8.59, 7.905], [4.088, 7.032, 8.6], [5.14, 9.681, 7.071], [4.251, 5.845, 7.512], [3.054, 1.137, 13.225], [1.363, 9.811, 12.67], [3.509, 2.485, 16.451], [0.152, 7.267, 10.02], [3.839, 8.803, 15.013], [7.866, 5.01, 7.8], [4.957, 4.532, 6.874], [5.914, 10.472, 8.272], [8.415, 10.354, 9.047], [1.022, 4.642, 8.763], [4.654, 8.32, 7.81], [1.007, 3.26, 16.785], [6.548, 9.494, 10.622], [7.579, 8.41, 8.101], [7.849, 2.363, 8.54], [2.316, 2.613, 17.548], [9.134, 9.117, 6.029], [0.418, 1.811, 12.83], [1.551, 3.405, 7.851], [7.119, 4.302, 10.168], [1.189, 8.236, 9.254], [7.114, 10.331, 13.069], [10.431, 5.911, 10.957], [4.756, 8.339, 12.413], [7.139, 3.821, 8.62], [3.962, 5.935, 12.514], [9.204, 5.132, 5.657], [4.006, 4.679, 13.621], [6.347, 9.361, 5.995], [3.873, 10.435, 6.398], [2.248, 4.94, 9.724], [6.673, 0.311, 11.626], [7.524, 7.031, 5.914], [6.434, 6.203, 11.938], [10.294, 1.457, 9.523], [2.306, 0.413, 6.539], [2.041, 1.367, 10.831], [7.704, 5.474, 6.252], [7.001, 9.549, 9.095], [0.225, 5.644, 6.045], [2.143, 3.384, 6.309], [7.676, 8.526, 6.476], [5.615, 3.677, 8.091], [6.231, 4.824, 5.845], [2.024, 1.841, 5.806], [4.828, 6.868, 10.047], [9.165, 1.111, 15.432], [0.423, 7.21, 5.589], [0.58, 5.734, 7.639], [1.295, 9.807, 5.874], [1.266, 4.502, 5.48], [0.193, 8.676, 6.314], [5.024, 6.924, 11.692], [7.567, 5.15, 11.491], [8.676, 1.346, 9.53], [8.788, 6.152, 11.087], [8.422, 10.258, 16.042], [5.315, 1.193, 11.75], [1.654, 0.868, 12.422], [9.225, 6.815, 21.685], [9.875, 4.066, 15.043], [7.475, 9.568, 23.458], [5.728, 8.279, 23.079], [7.619, 6.131, 17.329], [2.229, 4.295, 21.495], [5.203, 4.539, 14.693], [3.979, 1.885, 23.517], [9.562, 7.88, 18.582], [4.013, 9.58, 17.704], [4.115, 3.396, 12.57], [9.231, 3.036, 23.083], [0.476, 0.451, 21.984], [5.733, 4.287, 21.498], [0.481, 1.885, 23.512], [7.916, 4.242, 12.755], [2.612, 7.76, 18.948], [7.516, 3.176, 15.836], [9.226, 8.28, 23.077], [9.123, 5.703, 18.703], [3.972, 9.569, 23.453], [7.476, 7.127, 23.505], [5.745, 1.468, 17.829], [1.444, 9.169, 17.217], [4.275, 5.62, 19.794], [9.204, 8.93, 15.513], [7.477, 5.696, 21.978], [10.456, 8.009, 16.686], [4.0, 0.368, 19.893], [9.126, 3.669, 18.366], [5.995, 6.437, 18.484], [0.383, 10.449, 19.802], [2.355, 5.724, 19.137], [3.974, 7.129, 23.505], [3.977, 4.324, 23.45], [5.65, 10.184, 18.881], [2.295, 9.846, 19.093], [0.472, 9.57, 23.449], [3.975, 5.698, 21.978], [5.76, 9.166, 14.304], [1.371, 7.241, 15.316], [7.481, 1.883, 23.52], [3.977, 0.451, 21.991], [0.478, 4.326, 23.446], [1.131, 5.094, 15.674], [5.731, 9.538, 21.5], [2.228, 6.818, 21.681], [5.731, 3.033, 23.085], [2.23, 1.565, 21.696], [7.47, 5.696, 19.856], [5.726, 6.811, 21.688], [7.453, 0.3, 19.885], [2.224, 9.541, 21.495], [9.229, 4.29, 21.495], [2.23, 3.037, 23.081], [5.73, 1.562, 21.703], [3.224, 7.871, 16.761], [6.448, 8.368, 18.848], [9.228, 1.566, 21.699], [7.478, 0.448, 21.992], [6.658, 7.552, 14.428], [0.442, 5.651, 19.781], [7.91, 1.332, 11.029], [2.226, 8.281, 23.074], [2.707, 3.605, 18.774], [5.536, 2.783, 16.249], [0.476, 5.7, 21.973], [7.481, 4.324, 23.453], [9.221, 9.541, 21.498], [9.087, 9.65, 19.386], [9.368, 2.87, 16.553], [0.477, 7.13, 23.5], [7.345, 5.577, 15.079], [6.84, 10.111, 15.788], [2.218, 7.842, 13.197], [2.972, 3.815, 10.91], [4.939, 3.158, 19.514], [5.598, 4.23, 17.681], [2.563, 4.797, 14.323], [5.316, 1.72, 14.393], [9.279, 2.955, 20.11], [3.266, 0.438, 16.489], [2.382, 5.808, 17.158], [8.891, 6.848, 9.144], [4.897, 6.921, 16.924], [8.832, 2.184, 13.343], [10.172, 5.993, 16.865], [2.058, 1.105, 18.019]]}, "structure_after_r2SCAN": {"cell_angstrom": [10.5, 10.5, 29.0], "elements": "O O Si O Si O O O O O Si Si O O O O O O O Si O O Si O O O O O Si O O O O Si O Si O Si O O Si O O O Si O O O Si O Si Si Si Si Si O O O O O O O O O Si Si Si Si O Si O Si O O O Hf O O O O O O O Hf Hf O O O O O Hf Hf O O O O O O Hf Hf O O Hf O Hf O O Hf Hf O Hf Hf O O Hf O Hf O O Hf O O O O O O Hf O Hf O O Hf O O O Hf O Hf Hf O O Hf Hf O La O La Li La O O O Li Li O Li O La O O", "tags": "1110110010000111110001001100101010111010100110110100000000110000011111112122121211122221112122111121111112211221122212222121222211221112112221121111111111111111", "positions_angstrom": [[0.682, 5.953, 12.294], [10.276, 4.587, 9.85], [1.285, 0.704, 9.565], [2.556, 7.418, 8.95], [4.54, 1.819, 12.984], [8.896, 10.252, 17.454], [2.048, 0.667, 8.123], [3.734, 3.728, 6.189], [1.248, 9.637, 9.997], [0.396, 8.59, 7.905], [4.088, 7.032, 8.6], [5.14, 9.681, 7.071], [4.251, 5.845, 7.512], [3.138, 1.052, 13.181], [1.362, 9.799, 12.619], [3.511, 2.387, 16.336], [0.185, 7.254, 10.037], [3.777, 8.664, 14.909], [7.866, 5.01, 7.8], [4.957, 4.532, 6.874], [5.914, 10.472, 8.272], [8.412, 10.361, 8.995], [1.022, 4.642, 8.763], [4.654, 8.32, 7.81], [0.983, 3.138, 16.584], [6.585, 9.454, 10.617], [7.579, 8.41, 8.101], [7.849, 2.363, 8.54], [2.27, 2.496, 17.383], [9.134, 9.117, 6.029], [0.53, 1.838, 12.816], [1.551, 3.405, 7.851], [7.089, 4.286, 10.159], [1.189, 8.236, 9.254], [7.1, 10.241, 13.061], [10.407, 5.877, 10.932], [4.738, 8.328, 12.331], [7.139, 3.821, 8.62], [3.992, 5.894, 12.479], [9.204, 5.132, 5.657], [4.052, 4.64, 13.598], [6.347, 9.361, 5.995], [3.873, 10.435, 6.398], [2.243, 4.961, 9.722], [6.697, 0.265, 11.632], [7.524, 7.031, 5.914], [6.458, 6.223, 11.892], [10.302, 1.45, 9.511], [2.306, 0.413, 6.539], [2.087, 1.351, 10.807], [7.704, 5.474, 6.252], [7.001, 9.549, 9.095], [0.225, 5.644, 6.045], [2.143, 3.384, 6.309], [7.676, 8.526, 6.476], [5.615, 3.677, 8.091], [6.231, 4.824, 5.845], [2.024, 1.841, 5.806], [4.843, 6.84, 10.02], [9.064, 0.988, 15.311], [0.423, 7.21, 5.589], [0.58, 5.734, 7.639], [1.295, 9.807, 5.874], [1.266, 4.502, 5.48], [0.193, 8.676, 6.314], [5.028, 6.898, 11.666], [7.57, 5.162, 11.442], [8.683, 1.337, 9.519], [8.768, 6.168, 10.982], [8.381, 10.107, 15.914], [5.36, 1.178, 11.687], [1.718, 0.845, 12.404], [9.194, 6.585, 21.561], [9.844, 3.888, 14.878], [7.444, 9.338, 23.335], [5.697, 8.049, 22.955], [7.504, 5.959, 17.241], [2.199, 4.065, 21.371], [5.268, 4.5, 14.63], [3.948, 1.655, 23.394], [9.51, 7.691, 18.447], [3.958, 9.448, 17.558], [4.127, 3.356, 12.535], [9.201, 2.807, 22.959], [0.446, 0.221, 21.861], [5.702, 4.057, 21.374], [0.45, 1.655, 23.388], [7.975, 4.252, 12.676], [2.588, 7.642, 18.865], [7.524, 3.129, 15.795], [9.195, 8.05, 22.954], [9.056, 5.563, 18.555], [3.942, 9.34, 23.329], [7.446, 6.898, 23.382], [5.724, 1.328, 17.737], [1.366, 9.008, 17.128], [4.201, 5.424, 19.699], [9.143, 8.795, 15.311], [7.446, 5.466, 21.855], [10.363, 7.894, 16.546], [3.978, 0.199, 19.766], [9.149, 3.514, 18.244], [5.885, 6.212, 18.422], [0.357, 10.285, 19.684], [2.28, 5.613, 19.042], [3.943, 6.9, 23.381], [3.946, 4.095, 23.327], [5.618, 9.99, 18.744], [2.26, 9.707, 18.971], [0.442, 9.341, 23.326], [3.945, 5.468, 21.855], [5.707, 9.056, 14.259], [1.278, 7.15, 15.167], [7.45, 1.653, 23.396], [3.947, 0.221, 21.867], [0.448, 4.096, 23.322], [1.045, 4.997, 15.507], [5.7, 9.308, 21.376], [2.197, 6.588, 21.557], [5.701, 2.804, 22.962], [2.199, 1.336, 21.573], [7.45, 5.517, 19.737], [5.696, 6.582, 21.565], [7.436, 0.074, 19.736], [2.194, 9.311, 21.371], [9.198, 4.06, 21.372], [2.199, 2.807, 22.957], [5.699, 1.332, 21.58], [3.139, 7.739, 16.667], [6.327, 8.162, 18.705], [9.197, 1.336, 21.575], [7.448, 0.219, 21.868], [6.552, 7.434, 14.383], [0.379, 5.493, 19.652], [7.938, 1.279, 11.018], [2.195, 8.052, 22.95], [2.596, 3.498, 18.618], [5.557, 2.683, 16.222], [0.445, 5.47, 21.849], [7.451, 4.094, 23.33], [9.19, 9.311, 21.375], [9.081, 9.464, 19.276], [9.365, 2.713, 16.458], [0.447, 6.9, 23.377], [7.48, 5.499, 14.997], [6.782, 9.952, 15.778], [2.204, 7.804, 13.135], [2.888, 3.835, 10.982], [4.758, 2.919, 19.451], [5.539, 4.065, 17.68], [2.603, 4.755, 14.283], [5.391, 1.688, 14.323], [9.252, 2.779, 19.981], [3.259, 0.328, 16.379], [2.146, 5.741, 17.071], [8.859, 7.067, 9.23], [4.726, 6.698, 16.904], [8.908, 2.185, 13.265], [9.972, 5.88, 16.583], [2.03, 0.985, 17.864]]}, "run_times": ["melt and quench of 2 cells with the learned potential PET-MAD, 64 runs (160 atoms): 3,018 to 5,734 s each on 4 vCPUs (AMD EPYC, Intel Xeon).", "r²SCAN relaxation, 128 runs (160 atoms): 147 to 932 s each on 16 vCPUs (AMD EPYC, Intel Xeon).", "HSE06 single point, 4 runs (160 atoms): 391 to 880 s each on 16 vCPUs (AMD EPYC, Intel Xeon)."]}